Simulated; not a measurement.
{"formula": "C20H10ClFN2O", "space_group": "P-1", "property": "band gap", "method": {"name": "HSE06, without phonons or spin–orbit coupling, but for the values that name the coupling", "program": "dft", "known_error": ""}, "notes": ["Coordinates of k are in the reciprocal axes of the conventional cell."], "values": {"band_gap_eV": 2.15, "gap_type": "direct", "valence_top_at": "zone-boundary point k = (0.5, 0, −0.5)", "conduction_bottom_at": "zone-boundary point k = (0.5, 0, −0.5)", "least_direct_gap_eV": 2.15, "band_gap_with_spin_orbit_eV": 2.15}, "structure": {"cell": {"a": 8.022, "b": 8.392, "c": 11.944, "alpha": 93.71, "beta": 101.1, "gamma": 113.2}, "sites": [["C", "2i", 0.0118, 0.3554, 0.1772], ["C", "2i", 0.0481, 0.3048, 0.077], ["C", "2i", 0.1002, 0.5282, 0.2377], ["C", "2i", 0.1684, 0.2518, 0.8354], ["C", "2i", 0.1803, 0.4333, 0.0308], ["C", "2i", 0.1946, 0.1273, 0.4464], ["C", "2i", 0.2088, 0.2391, 0.5421], ["C", "2i", 0.2282, 0.4048, 0.9271], ["C", "2i", 0.2311, 0.6536, 0.1957], ["C", "2i", 0.24, -0.0143, 0.4627], ["C", "2i", 0.2662, 0.2102, 0.654], ["C", "2i", 0.277, 0.613, 0.0916], ["C", "2i", 0.2987, 0.9557, 0.5735], ["C", "2i", 0.3113, 0.0673, 0.6687], ["C", "2i", 0.3573, 0.5453, 0.8927], ["C", "2i", 0.3916, 0.2056, 0.1958], ["C", "2i", 0.3884, 0.4966, 0.7863], ["C", "2i", 0.4215, 0.1564, 0.0921], ["C", "2i", 0.4474, 0.7153, 0.9563], ["C", "2i", 0.4847, 0.3795, 0.2595], ["H", "2i", 0.0222, 0.8301, 0.9658], ["H", "2i", 0.0601, 0.5573, 0.3154], ["H", "2i", 0.1405, 0.147, 0.3606], ["H", "2i", 0.2255, 0.8969, 0.3877], ["H", "2i", 0.3019, 0.7883, 0.2389], ["H", "2i", 0.2889, 0.1073, 0.2307], ["H", "2i", 0.3332, 0.8445, 0.5863], ["H", "2i", 0.3563, 0.0466, 0.7559], ["H", "2i", 0.35, 0.0222, 0.0482], ["H", "2i", 0.453, 0.409, 0.3405], ["O", "2i", 0.0535, 0.1018, 0.8268], ["N", "2i", 0.2726, 0.3178, 0.752], ["N", "2i", 0.406, 0.7466, 0.0566], ["Cl", "2i", 0.1456, 0.4119, 0.5205], ["F", "2i", 0.1162, 0.7627, 0.7781]], "relaxed_in": "r²SCAN+rVV10", "starting_structure": "a measured one from the Crystallography Open Database"}, "ground_state": {"method": "r²SCAN+rVV10", "program": "dft", "energy_above_hull_meV_per_atom": 304, "band_gap_eV": 1.58, "magnetic_order": "none"}, "notes_on_the_results": {"notes": ["The conduction bands are as low at the zone-boundary point k = (0.5, 0, 0), to within 0.01 eV.", "Spin–orbit coupling doesn't change the gap in r²SCAN on this structure, and so is taken not to change HSE06's.", "The remaining notes are on the crystal's structure and ground state.", "Its volume ends 6% smaller than in the measured structure from which it began. The calculation leaves out thermal and zero-point expansion."]}, "run_times": {"this_property": ["HSE06 single point with band energies (70 atoms, 12 k-points, bands at 6 k-points): 43 s on 32 vCPUs (Intel Xeon).", "r²SCAN single point, 2 runs (70 atoms): 18 s (18 k-points) and 45 s (60 k-points) on 16 vCPUs (Intel Xeon).", "r²SCAN single point with band energies, 3 runs (70 atoms, 18 k-points): from 33 s (bands at 45 k-points) to 62 s (bands at 96 k-points) on 16 vCPUs, summing to 2.1 min.", "r²SCAN+SOC single point with band energies (70 atoms, 18 k-points, with a search for the band edges over many further k-points): 69 s on 16 vCPUs (Intel Xeon).", "Together these used 92 vCPU-minutes.", "Of these, the runs added for a study of the band edges with spin–orbit coupling (methods run: r²SCAN, r²SCAN+SOC) used 69 vCPU-minutes.", "A calculation may also rest on runs that weren't added for it."]}}